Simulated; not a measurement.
{"formula": "LaAuIn2", "space_group": "I4/mmm", "property": "Mössbauer parameters", "of": {"nucleus": "197Au"}, "method": {"name": "r²SCAN", "program": "dft", "known_error": "Those of linear gold(I) were 11 to 38% too small, and those of square-planar gold(III) up to 1.9 mm/s off, most of all where the measured one is near zero."}, "notes": ["Spin–orbit coupling is left out, which can move the gradients at and beside Au and In. In our tests it moved some heavy elements' by next to nothing, and Bi's in Bi₂Se₃ by over half.", "The line was fitted to shifts from −1.47 to +2.45 mm/s, so one outside that range may be further off."], "values": {"sites": {"Au": {"isomer_shift_mm_per_s": null, "quadrupole_splitting_mm_per_s": -0.31, "Vzz_1e21_V_per_m2": -2.88, "asymmetry": 0, "Vzz_axis": "along c"}}}, "structure": {"cell": {"a": 4.901, "c": 17.028}, "sites": [["La", "4e", 0, 0, 0.1376], ["Au", "4d", 0, 0.5, 0.25], ["In", "4c", 0, 0.5, 0], ["In", "4e", 0, 0, 0.3571]], "relaxed_in": "r²SCAN", "starting_structure": "a calculated one from the Alexandria database"}, "ground_state": {"method": "r²SCAN", "program": "dft", "energy_above_hull_meV_per_atom": 59, "magnetic_order": "none"}, "notes_on_the_results": {"notes": ["The parameters are for atoms at rest. Velocities are for the γ ray of 77.3 keV. The splitting has the sign of eQVzz, for the ground level's tabulated quadrupole moment Q of +547 mb (Stone, IAEA, INDC(NDS)-0833, 2021).", "At Au the isomer shift comes out as +5.37 mm/s.", "By Löwdin's projections in the DFT code, Au's d orbitals hold 9.62 electrons, and dxy + dx²−y² − (dxz + dyz)/2 − dz² is +0.02, with z along the axis of Vzz. These counts move charge from anions to cations, so they compare only between sites with like neighbours, and to about 0.03 electron. A positive imbalance makes Vzz more positive, but uneven p orbitals, which aren't counted, often outweigh it.", "The isomer shift is against a source in Pt, from the density at the nucleus by a straight line that is fitted to the measured shifts of 12 sites. It misses those by nearly a fifth of their range, so the shift isn't given as a value.", "The remaining notes are on the crystal's structure and ground state.", "Another structure of this formula, one from Alexandria in space group Cmcm, lies 39 meV per atom below the crystal."]}, "run_times": {"this_property": ["r²SCAN single point with electric field gradients (8 atoms, 1,944 k-points): 41 s on 4 vCPUs (Intel Xeon).", "r²SCAN single point with electric field gradients on a coarser k-mesh as a check (8 atoms, 972 k-points): 33 s on 4 vCPUs (Intel Xeon).", "r²SCAN single point (8 atoms, 392 k-points): 19 s on 4 vCPUs (AMD EPYC).", "Together these used 6.2 vCPU-minutes."]}}